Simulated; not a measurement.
{"formula": "MgZr6Fe2", "space_group": "Immm", "property": "relaxed structure and formation energy", "method": {"name": "r²SCAN", "program": "dft", "known_error": "On magnetic metals in our tests, it missed measured formation enthalpies by 0.08 eV per atom and volumes by 2% on average. Its competing phases and elements may have used any of our builds. Put on one zero, their energies agreed within 0.13 meV per atom in nine of ten, but about one magnetic run in fifty ended in another state."}, "notes": ["The hull is built from a list of measured and predicted phases of these elements, in the same method. Most of those were relaxed by a learned potential and then loosely by DFT, which in a few left the potential's cell as it was.", "In our tests the cohesive energies of 22 transition metals missed by 0.4 eV per atom on average, and a compound carries its elements' errors in proportion.", "The states at the Fermi level are averaged over about 0.1 eV.", "A label such as Mg1 counts that element's sites, in the structure's order.", "The formation energy is relative to hcp Mg, ω-Zr (lower in r²SCAN than its usual form) and ferromagnetic bcc Fe.", "Our list of phases has no other structure of this formula, so none was compared.", "r²SCAN puts the magnetic metals Cr, Fe and Co too low in energy beside many of their compounds, so one that has been made can seem unstable, most of all where that element is among its competing phases. In our tests, the formation energies of CoSb, Co₂P, Zr₂Co, HfCo₂, FeGe, FeSi and Cr₃Si lay about 0.1 to 0.2 eV per atom above measured ones, but those of Pt's alloys with Cr or Fe (CrPt₃, FePt, FePt₃ and Fe₃Pt) lay about as far below.", "r²SCAN can give a metal moments that are too large, or that the real one lacks, and can choose the wrong order."], "caution": "Some of these results are doubtful; see the notes after them.", "structure": {"cell": {"a": 8.53, "b": 8.934, "c": 9.689}, "sites": [["Mg", "2a", 0, 0, 0], ["Mg", "2c", 0.5, 0.5, 0], ["Zr", "8l", 0, 0.2082, 0.2328], ["Zr", "8m", 0.3072, 0, 0.3169], ["Zr", "8n", 0.2924, 0.1904, 0], ["Fe", "4g", 0, 0.3308, 0], ["Fe", "4j", 0.5, 0, 0.1213]], "relaxed_in": "r²SCAN", "before_relaxation": {"source": "a calculated one from the Alexandria database", "space_group": "Immm", "cell": {"a": 8.448, "b": 8.983, "c": 9.669}, "sites": [["Mg", "2a", 0, 0, 0], ["Mg", "2c", 0.5, 0.5, 0], ["Zr", "8l", 0, 0.2099, 0.2306], ["Zr", "8m", 0.306, 0, 0.3192], ["Zr", "8n", 0.2982, 0.1869, 0], ["Fe", "4g", 0, 0.332, 0], ["Fe", "4j", 0.5, 0, 0.1308]]}}, "values": {"formation_energy_eV_per_atom": 0.076, "energy_above_hull_meV_per_atom": 147, "cohesive_energy_eV_per_atom": 4.94, "band_gap_eV": 0.0, "states_at_fermi_level_per_eV_per_atom": 0.82, "unenhanced_sommerfeld_coefficient_mJ_per_K2_per_mol_of_atoms": 1.94, "density_g_per_cm3": 6.15, "volume_Å3_per_atom": 20.51, "magnetic_order": "antiferromagnetic", "kind_of_order_is_decided_in_this_method": true, "net_moment_μB_per_formula_unit": 0.0, "dimensions_of_bonding": 3, "is_polar": false, "nearest_neighbours_Å": {"Fe–Fe": 2.35, "Zr–Fe": 2.51, "Mg–Zr": 2.92}, "neighbours": {"Mg1": "8 Zr (4 at 2.92 and 4 at 3.02 Å) and 2 Fe at 2.96 Å", "Mg2": "12 Zr (4 at 3.16, 4 at 3.19 and 4 at 3.28 Å) [icosahedron]", "Zr1": "2 Fe at 2.51 and 2.97 Å, 2 Mg at 2.92 and 3.19 Å and 9 Zr at 3.12 to 3.72 Å", "Zr2": "3 Fe (1 at 2.51 and 2 at 2.85 Å), 10 Zr at 3.12 to 3.55 Å and 1 Mg at 3.16 Å", "Zr3": "3 Fe (2 at 2.72 and 1 at 2.79 Å), 2 Mg at 3.02 and 3.28 Å and 10 Zr at 3.26 to 3.54 Å", "Fe1": "8 Zr (2 at 2.51, 2 at 2.79 and 4 at 2.85 Å), 1 Mg at 2.96 Å and 1 Fe at 3.02 Å", "Fe2": "1 Fe at 2.35 Å and 8 Zr (2 at 2.51, 4 at 2.72 and 2 at 2.97 Å)"}, "lowest_mixture_of_other_formulas": [{"formula": "Zr", "share_of_atoms": 0.444}, {"formula": "ZrFe2", "space_group": "Fd-3m", "share_of_atoms": 0.333, "formation_energy_eV_per_atom": -0.199, "structure_is_from": "the Materials Project"}, {"formula": "MgZr", "space_group": "P4/nmm", "share_of_atoms": 0.222, "formation_energy_eV_per_atom": -0.023, "structure_is_from": "OQMD"}], "energy_above_that_mixture_meV_per_atom": 147}, "notes_on_the_results": {"notes": ["DFT reaches this structure both by itself and after a learned potential has taken the relaxation's first steps. No distortion of lower symmetry was looked for, except any that an order of spins or orbitals brings, so the crystal may be unstable against one.", "In its magnetic order, a distortion shifts atoms by up to 0.02 Å, which is averaged out in the structure that is given."]}, "run_times": {"relaxation_and_ground_state": ["The learned potential PET-OMat, first guess at the structure, which DFT may not use (18 atoms): 10 s on 4 vCPUs (AMD EPYC).", "r²SCAN single point, 3 runs (18 atoms): from 27 s (5×5×5 k-mesh, light settings) to 53 s (3×3×3 k-mesh, spin-polarised) on 4 vCPUs (Intel Xeon), summing to 2.1 min.", "r²SCAN single point, 28 runs (spin-polarised): from 22 s (18 atoms, 5×5×5 k-mesh, light settings) to 2.6 min (36 atoms, 128 k-points) on 16 vCPUs, summing to 29 min.", "r²SCAN relaxation, 5 runs (spin-polarised): from 50 s (18 atoms, 45 k-points, 7 steps) to 3.0 min (36 atoms, 64 k-points, 7 steps) on 16 vCPUs, summing to 10 min.", "r²SCAN single point, 2 runs (18 atoms, spin-polarised, light settings): 59 s (108 k-points) and 74 s (128 k-points) on 16 vCPUs (Intel Xeon).", "r²SCAN single point with band energies (36 atoms, 128 k-points, bands at 102 k-points, spin-polarised): 3.8 min on 16 vCPUs (Intel Xeon).", "Together these used 12 vCPU-hours."]}}